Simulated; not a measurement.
{"formula": "Ba5Ag2N2", "space_group": "C2/m", "property": "relaxed structure and formation energy", "method": {"name": "r²SCAN+rVV10", "program": "dft"}, "notes": ["A learned potential took the relaxation's first steps, and DFT finished it. No distortion of lower symmetry was looked for, except any that an order of spins or orbitals brings, so the crystal may be unstable against one.", "The hull is built from a list of measured and predicted phases of these elements, in the same method. Most of those were relaxed by a learned potential and then loosely by DFT, which in a few left the potential's cell as it was.", "In our tests the cohesive energies of 22 transition metals missed by 0.4 eV per atom on average, and a compound carries its elements' errors in proportion.", "The states at the Fermi level are averaged over about 0.1 eV.", "A label such as Ba1 counts that element's sites, in the structure's order.", "The formation energy is relative to bcc Ba, fcc Ag and N₂ molecules.", "Our list of phases has no other structure of this formula, so none was compared."], "structure": {"cell": {"a": 16.941, "b": 4.797, "c": 7.732, "beta": 95.14}, "sites": [["Ba", "2a", 0, 0, 0], ["Ba", "4i", 0.1265, 0, 0.6025], ["Ba", "4i", 0.3212, 0, 0.9323], ["Ag", "4i", 0.4804, 0, 0.668], ["N", "4i", 0.159, 0, 0.9127]], "relaxed_in": "r²SCAN+rVV10", "before_relaxation": {"source": "a calculated one from the Alexandria database", "space_group": "C2/m", "cell": {"a": 17.231, "b": 4.902, "c": 7.901, "beta": 95.19}, "sites": [["Ba", "2a", 0, 0, 0], ["Ba", "4i", 0.126, 0, 0.6015], ["Ba", "4i", 0.3214, 0, 0.9362], ["Ag", "4i", 0.4804, 0, 0.6693], ["N", "4i", 0.1603, 0, 0.9121]]}}, "values": {"formation_energy_eV_per_atom": -0.428, "energy_above_hull_meV_per_atom": 84, "cohesive_energy_eV_per_atom": 3.43, "band_gap_eV": 0.0, "states_at_fermi_level_per_eV_per_atom": 0.24, "unenhanced_sommerfeld_coefficient_mJ_per_K2_per_mol_of_atoms": 0.57, "density_g_per_cm3": 4.94, "volume_Å3_per_atom": 34.77, "magnetic_order": "none", "dimensions_of_bonding": 3, "is_polar": false, "nearest_neighbours_Å": {"Ba–N": 2.41, "Ag–Ag": 2.74}, "neighbours": {"Ba1": "2 N at 2.83 Å (180° apart) and 4 Ag at 3.51 Å", "Ba2": "1 N at 2.41 Å and 4 Ag (2 at 3.52 and 2 at 3.57 Å)", "Ba3": "3 N (2 at 2.69 and 1 at 2.74 Å) and 1 Ag at 3.53 Å [BaN₃, with angles of 96 and 126°]", "Ag": "1 Ag at 2.74 Å and 7 Ba at 3.51 to 3.57 Å", "N": "5 Ba at 2.41 to 2.83 Å"}, "shortest_distances_of_other_pairs_Å": {"Ba–Ba": 3.62}, "lowest_mixture_of_other_formulas": [{"formula": "Ba2N", "space_group": "R-3m", "share_of_atoms": 0.667, "formation_energy_eV_per_atom": -0.637, "structure_is_from": "the Materials Project"}, {"formula": "BaAg2", "space_group": "Imma", "share_of_atoms": 0.333, "formation_energy_eV_per_atom": -0.259, "structure_is_from": "the Materials Project"}], "energy_above_that_mixture_meV_per_atom": 84}, "notes_on_the_results": {"notes": ["Through its 2 N, Ba1 shares corners with 8 Ba (Ba–N–Ba 89 to 163°). Through its 1 N, Ba2 shares corners with 4 Ba (Ba–N–Ba 96 to 117°). Through its 3 N, Ba3 shares edges with 2 Ba, and corners with 8 Ba (Ba–N–Ba 89 to 163°). That count leaves out Ag.", "The relaxation ended with a net 0.18 μB in its cell of 9 atoms, which counts as only a trace, so the final run had no spin.", "It has no gap, as the valence and conduction bands overlap, by at least 0.54 eV."], "on_the_method": {"known_error": "On compounds with a large volume per atom in our tests, it missed measured formation enthalpies by 0.06 eV per atom and volumes by 1.7% on average. Its competing phases and elements may have used any of our builds. Put on one zero, their energies agreed within 0.13 meV per atom in nine of ten, but about one magnetic run in fifty ended in another state."}}, "run_times": {"relaxation_and_ground_state": ["The learned potential PET-MAD, first guess at the structure, which DFT may not use (9 atoms): 15 s on 4 vCPUs (AMD EPYC).", "r²SCAN+rVV10 single point, 2 runs (9 atoms): 15 s (135 k-points, light settings) and 26 s (36 k-points, spin-polarised) on 4 vCPUs (AMD EPYC).", "r²SCAN+rVV10 single point, 2 runs (9 atoms): 9 s (135 k-points, spin-polarised, light settings) and 13 s (288 k-points) on 16 vCPUs (AMD EPYC).", "r²SCAN+rVV10 relaxation (9 atoms, 128 k-points, spin-polarised, 7 steps): 41 s on 16 vCPUs (AMD EPYC).", "r²SCAN+rVV10 single point with band energies, 3 runs (9 atoms, 162 k-points): from 8 s (bands at 15 k-points) to 15 s (bands at 225 k-points) on 16 vCPUs (AMD EPYC), summing to 33 s.", "Together these used 29 vCPU-minutes."]}}